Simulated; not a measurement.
{"series": "Films of CaCu2Ge2 (space group I4/mmm) with diffuse faces", "what_changes": "the face and the current's direction", "about": "These values are gathered from the members' own records, and the series may have further members that aren't given here. A pair of members is compared in the methods that have both. The methods disagree on it if two put it in opposite orders, each by more than any stated margin, and it's otherwise too close to tell if one is within that margin. Signs are counted likewise. A percentage is null where the mean size is within the margin. Agreement between methods doesn't show that they're right.", "quantities": [{"quantity": "the resistivity at 10 nm and 295 K, in µΩ cm", "methods_and_checks": ["Plane-wave PAW DFT, on perfect crystals, each at its functional's own 0 K lattice. Each film or square line is a flawless single crystal at 295 K, with the bulk's bands, and with walls that are assumed to scatter every electron diffusely. Grain boundaries, liners, surface states and confinement are left out, so the narrowest widths only show that model's limit. It's solved in the relaxation-time approximation, in which each state takes the transport time of the nearest patch of the Fermi surface in the bulk's full Boltzmann solution for scattering by phonons. A mean is over 192 evenly spread orientations, as for long grains in series. This model passed its lab check on elemental metals' films. With diffuse faces the main method differed from 16 measured rises in resistivity of thin single-crystal films, of 6 elemental metals and nearly all from one laboratory, by 39% on average (12 too low), where our limit for passing is 50%, and gave about half of the one magnet's. It differed from 12 less certain values by a factor of 1.5 on average. An earlier study of this model missed a stricter limit on more films. Lines are unchecked. No compound has a firm check. The indices count a conventional cell whose a, b and c are 4.12, 4.12 and 10.16 Å."], "members": [{"member": "(001), with the current along [100]", "r²SCAN": 18.7, "PBEsol": 19.1, "RPBE": 22.5}, {"member": "(001), with the current at right angles to [100]", "r²SCAN": 18.7, "PBEsol": 19.1, "RPBE": 22.5}, {"member": "(100), with the current along [010]", "r²SCAN": 18.5, "PBEsol": 18.5, "RPBE": 20.9}, {"member": "(100), with the current at right angles to [010]", "r²SCAN": 10.8, "PBEsol": 10.4, "RPBE": 11.2}, {"member": "(110), with the current along [1-10]", "r²SCAN": 18.6, "PBEsol": 18.7, "RPBE": 21.1}, {"member": "(110), with the current at right angles to [1-10]", "r²SCAN": 11.3, "PBEsol": 10.8, "RPBE": 11.6}, {"member": "(101), with the current along [010]", "r²SCAN": 19.2, "PBEsol": 19.2, "RPBE": 21.7}, {"member": "(101), with the current at right angles to [010]", "r²SCAN": 12.4, "PBEsol": 12.0, "RPBE": 13.0}, {"member": "(111), with the current along [1-10]", "r²SCAN": 18.6, "PBEsol": 18.6, "RPBE": 21.1}, {"member": "(111), with the current at right angles to [1-10]", "r²SCAN": 11.8, "PBEsol": 11.3, "RPBE": 12.2}], "agreement": {"margin": 0.2, "all methods": {"on_each_member's_sign": {"agree": 10, "disagree": 0}, "on_each_pair's_order": {"agree": 33, "disagree": 2, "too_close_to_tell": 10}}, "PBEsol against r²SCAN": {"on_each_member's_sign": {"agree": 10, "disagree": 0}, "on_each_pair's_order": {"agree": 33, "disagree": 0, "too_close_to_tell": 12}, "mean_difference": -0.09, "mean_absolute_difference_as_percent_of_the_mean_size": 1.7, "mean_absolute_difference_in_changes_between_members_as_percent_of_their_mean_size": 10.0}, "RPBE against r²SCAN": {"on_each_member's_sign": {"agree": 10, "disagree": 0}, "on_each_pair's_order": {"agree": 33, "disagree": 2, "too_close_to_tell": 10}, "mean_difference": 1.92, "mean_absolute_difference_as_percent_of_the_mean_size": 12.1, "mean_absolute_difference_in_changes_between_members_as_percent_of_their_mean_size": 39.6}}}]}